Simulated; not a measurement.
{"formula": "Sr6YMn(BO3)6", "space_group": "P-1", "property": "vacancy", "of": {"defect": "O vacancy", "site": ["O", "2i", 0.4284, 0.2346, 0.4993], "charge": 0}, "method": {"name": "r²SCAN+U (U = 1.7 eV on Mn) supercell, relaxed in a fixed cell", "program": "dft", "known_error": ""}, "notes": ["It is in a ferromagnetic supercell of 128 atoms that repeats every 12.1 Å.", "With a U, the energy of elemental O has a shift that is fitted to measured formation enthalpies.", "In the compound the chemical potential of O is at most its element's, and wherever it is lower, the vacancy costs less by as much.", "Only the neutral defect was calculated, though in a crystal with a gap a charged one may cost less.", "An element's sites are numbered in the order in which the structure lists them.", "The remaining notes are on the crystal's structure and ground state.", "In our tests on oxides, the gap in r²SCAN with a U missed measured ones by 0.5 eV on average, and was about as often too wide as too narrow.", "r²SCAN+U can choose the wrong magnetic order, or give one to a crystal that really has none.", "With a U, an order of the d orbitals can distort a crystal far more than it really does."], "caution": "The crystal's structure or ground state is in some doubt; see the notes after the results.", "values": {"formation_energy_with_its_atom_put_in_its_element_eV": 3.71, "element_as": "O₂'s fitted energy", "change_of_net_moment_muB": 2.0}, "structure": {"cell": {"a": 7.629, "b": 7.636, "c": 7.786, "alpha": 104.65, "beta": 105.67, "gamma": 105.36}, "sites": [["Sr", "2i", 0.1648, 0.2639, 0.6536], ["Sr", "2i", 0.2703, 0.6494, 0.1625], ["Sr", "2i", 0.3487, 0.8311, 0.7356], ["Y", "1a", 0, 0, 0], ["Mn", "1h", 0.5, 0.5, 0.5], ["B", "2i", 0.0518, 0.3743, 0.2978], ["B", "2i", 0.2968, 0.0498, 0.3782], ["B", "2i", 0.3793, 0.2985, 0.0398], ["O", "2i", 0.008, 0.819, 0.7219], ["O", "2i", 0.0679, 0.5523, 0.8009], ["O", "2i", 0.183, 0.2779, 0.985], ["O", "2i", 0.2015, 0.9302, 0.4528], ["O", "2i", 0.2345, 0.5003, 0.4315], ["O", "2i", 0.2786, 0.9899, 0.1892], ["O", "2i", 0.4284, 0.2346, 0.4993], ["O", "2i", 0.442, 0.1862, 0.9215], ["O", "2i", 0.4926, 0.5627, 0.7892]], "relaxed_in": "r²SCAN+U (U = 1.7 eV on Mn)", "starting_structure": "a calculated one from the Materials Cloud three-dimensional crystals database, as copied in the data set Massive Atomic Diversity"}, "ground_state": {"method": "r²SCAN+U", "program": "dft", "energy_above_hull_meV_per_atom": 0, "magnetic_order": "ferromagnetic", "kind_of_order_is_decided_in_this_method": false}, "notes_on_the_results": {"notes": ["Of the sites that DFT relaxed, the cheapest is O7.", "Relaxing moves the nearest atom, B, by 0.47 Å outwards. The distances that shorten by 0.4 Å or more, to under 3.6 Å, are 1 B–O from 2.77 to 1.47 Å, 1 O–Y from 3.61 to 2.66 Å, 1 B–Sr from 3.60 to 3.19 Å, 1 B–B from 3.55 to 2.77 Å, 2 O–O from 3.10 to 2.37 Å, 1 B–O from 3.69 to 3.02 Å and 3 more, which may include new bonds. Further out, 2 O move by 0.7 to 0.9 Å.", "The crystal's gap in r²SCAN+U is 1.48 eV, and the vacancy leaves 3.0 electrons in it, about 0.5 eV above the valence band.", "Taken as a simple anion's, the vacancy frees two electrons. They go mainly to 1 Mn at 2.0 Å and 1 Mn at 5.8 Å from the empty site. The moment within those atoms' spheres is 4.1 to 4.2 μB, against 3.4 in the crystal. Other placements may be lower.", "A learned potential (PET-OMat) gave DFT its first guesses, and found no other low minimum by pushing the atoms around this vacancy. Also relaxed: O5, 0.16 eV higher (its largest move is O's 0.83 Å, its shortest new contact is B–O at 1.48 Å and its highest filled level lies about 0.7 eV above the valence band); O2, 0.69 eV higher (its largest move is O's 1.26 Å, its shortest new contact is O–O at 2.82 Å and its highest filled level lies about 0.6 eV above the valence band); O9, 0.69 eV higher (its largest move is O's 0.45 Å, its shortest new contact is B–O at 3.21 Å and its highest filled level lies about 0.6 eV above the valence band). O4 and O8 don't count, since on relaxing a neighbour moves into the vacancy. Further sites were relaxed only with that potential, which puts O3, O1 and O6 higher, though it can misrank them.", "The remaining notes are on the crystal's structure and ground state.", "The crystal's relaxation began in space group R-3 with 32 atoms in the primitive cell, and didn't keep that symmetry.", "The magnetic order is undecided, since the lowest states are too close to rank with confidence. The spins lie 7.6 Å or more apart and hardly couple, so they would be paramagnetic at all but the lowest temperatures.", "The gap depends on the order: in r²SCAN+U and on the same k-points, another state, with opposed spins and no net moment, has a gap that is 0.07 eV wider."]}, "run_times": {"this_property": ["The learned potential PET-OMat, relaxations of a supercell with a vacancy (127 atoms, 9 defect positions): 6.9 min on 16 vCPUs (AMD EPYC).", "r²SCAN+U relaxation in a fixed cell, 10 runs (4 k-points, spin-polarised): from 2.0 min (127 atoms, 12 steps) to 8.0 min (127 atoms, 14 steps) on 16 vCPUs, summing to 49 min.", "r²SCAN+U single point, 3 runs (spin-polarised): from 7 s (32 atoms, 16 k-points) to 4.4 min (127 atoms, 12 k-points) on 16 vCPUs (Intel Xeon), summing to 5.5 min.", "Together these used 16 vCPU-hours.", "Its runs, timed or not, include those on the perfect crystal, but not any shared ones behind its element's energy."]}}